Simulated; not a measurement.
{"formula": "FeP4O12", "space_group": "C2/c", "property": "relaxed structure and formation energy", "method": {"name": "r²SCAN+U (U = 2.5 eV on Fe)", "program": "dft", "known_error": "On oxides and halides with a U in our tests, it missed measured formation enthalpies by 0.03 eV per atom and volumes by 1% on average. Its competing phases and elements may have used any of our builds. Put on one zero, their energies agreed within 0.13 meV per atom in nine of ten, but about one magnetic run in fifty ended in another state."}, "notes": ["A learned potential took the relaxation's first steps, and DFT finished it. No distortion of lower symmetry was looked for, except any that an order of spins or orbitals brings, so the crystal may be unstable against one.", "The hull is built from a list of measured and predicted phases of these elements, in the same method. Most of those were relaxed by a learned potential and then loosely by DFT, which in a few left the potential's cell as it was.", "The energies of the metals with a U, and of O₂, F₂ and Cl₂, each have a shift that is fitted to measured formation enthalpies.", "A label such as P1 counts that element's sites, in the structure's order.", "The formation energy is relative to Fe's fitted energy, black P (measured enthalpies usually start from red P or else from white P, which lies higher) and O₂'s fitted energy.", "Its gap is called direct or indirect in the zone of the magnetic cell, which is twice as large as the crystal's primitive cell and folds its bands.", "In our tests on oxides, the gap in r²SCAN with a U missed measured ones by 0.5 eV on average, and was about as often too wide as too narrow.", "r²SCAN+U can choose the wrong magnetic order, or give one to a crystal that really has none."], "caution": "Some of these results are doubtful; see the notes after them.", "values": {"formation_energy_eV_per_atom": -2.114, "energy_above_hull_meV_per_atom": 104, "band_gap_eV": 0.15, "gap_is_direct": true, "least_direct_gap_eV": 0.15, "density_g_per_cm3": 2.75, "volume_Å3_per_atom": 13.21, "magnetic_order": "antiferromagnetic", "kind_of_order_is_decided_in_this_method": true, "net_moment_μB_per_formula_unit": 0.0, "dimensions_of_bonding": 3, "is_polar": false, "nearest_neighbours_Å": {"P–O": 1.48, "Fe–O": 1.97}, "neighbours": {"Fe": "6 O (2 at 1.97, 2 at 2.00 and 2 at 2.02 Å) [FeO₆ octahedron, angles 74 to 101°]", "P1 and P2": "4 O at 1.48 to 1.60 Å", "O1": "1 P at 1.48 Å", "O2, O3 and O6": "1 P at 1.49 to 1.51 Å and 1 Fe at 1.97 to 2.02 Å (P–O–Fe 144 to 163°)", "O4 and O5": "2 P at 1.59 to 1.60 Å (132 to 137° apart)"}, "lowest_mixture_of_other_formulas": [{"formula": "FeP3O9", "space_group": "Cc", "share_of_atoms": 0.765, "formation_energy_eV_per_atom": -2.302, "structure_is_from": "the Materials Project"}, {"formula": "P2O5", "space_group": "Pnma", "share_of_atoms": 0.206, "formation_energy_eV_per_atom": -2.224, "structure_is_from": "the Materials Project"}, {"formula": "O2", "share_of_atoms": 0.029}], "energy_above_that_mixture_meV_per_atom": 104}, "structure": {"cell": {"a": 8.321, "b": 11.791, "c": 9.202, "beta": 95.61}, "sites": [["Fe", "4e", 0, 0.1115, 0.25], ["P", "8f", 0.0466, 0.3399, 0.4688], ["P", "8f", 0.2422, 0.0435, 0.9975], ["O", "8f", 0.0789, 0.3109, 0.6249], ["O", "8f", 0.0876, 0.2481, 0.3648], ["O", "8f", 0.1296, 0.0054, 0.3785], ["O", "8f", 0.1348, 0.3777, 0.0789], ["O", "8f", 0.1429, 0.4497, 0.4222], ["O", "8f", 0.1727, 0.1095, 0.1138]], "relaxed_in": "r²SCAN+U (U = 2.5 eV on Fe)", "before_relaxation": {"source": "a calculated one from the Alexandria database", "space_group": "C2/c", "cell": {"a": 8.417, "b": 11.876, "c": 9.372, "beta": 95.01}, "sites": [["Fe", "4e", 0, 0.1097, 0.25], ["P", "8f", 0.0448, 0.3368, 0.4706], ["P", "8f", 0.2423, 0.0412, 0.9967], ["O", "8f", 0.0745, 0.3037, 0.6239], ["O", "8f", 0.0849, 0.2465, 0.3648], ["O", "8f", 0.1321, 0.005, 0.3769], ["O", "8f", 0.1346, 0.3773, 0.0758], ["O", "8f", 0.1437, 0.4463, 0.4268], ["O", "8f", 0.1721, 0.1045, 0.1142]]}}, "notes_on_the_results": {"notes": ["Through its 6 O, Fe shares corners with 6 P. Through its 4 O, P1 shares corners with 1 Fe and 2 P (P–O–P 132 to 137°). Through its 4 O, P2 shares corners with 2 Fe and 2 P (P–O–P 132 to 137°).", "No other structure of this formula was found to lie lower.", "Occupations of the d shells' natural orbitals, out of 1 for each spin, with U = 2.5 eV on Fe: Fe, majority 0.99 × 5 and minority 0.20, 0.18, 0.11, 0.09 × 2.", "The electrons with a U may settle in several states, and this is the lowest that a search found in this cell."]}, "run_times": {"relaxation_and_ground_state": ["The learned potential PET-OMat, first guess at the structure, which DFT may not use (34 atoms): 18 s on 4 vCPUs (Intel Xeon).", "r²SCAN+U single point, 23 runs: from 10 s (34 atoms, 48 k-points, light settings) to 80 s (68 atoms, 48 k-points, spin-polarised) on 16 vCPUs, summing to 10 min.", "r²SCAN+U search for the lowest filling of the orbitals (34 atoms, 8 k-points, spin-polarised, light settings): 85 s on 4 vCPUs (AMD EPYC).", "r²SCAN+U search for the lowest filling of the orbitals (68 atoms, 4 k-points, spin-polarised, light settings): 18 s on 16 vCPUs (AMD EPYC).", "r²SCAN+U relaxation, 2 runs (spin-polarised, 8 steps): 53 s (34 atoms, 48 k-points) and 1.8 min (68 atoms, 24 k-points) on 16 vCPUs (AMD EPYC).", "r²SCAN+U single point with band energies, 3 runs (68 atoms, 48 k-points, spin-polarised): from 71 s (bands at 15 k-points) to 3.0 min (bands at 80 k-points) on 16 vCPUs (AMD EPYC), summing to 5.5 min.", "Together these used 5.1 vCPU-hours."]}}